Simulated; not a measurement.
{"formula": "Y2S3", "space_group": "P2_1/m", "property": "lattice thermal conductivity", "of": {"temperature_K": 300}, "method": {"name": "the phonons' Boltzmann equation with three-phonon, four-phonon and isotope scattering, and wave-like tunnelling between branches, on forces from r²SCAN", "program": "The DFT code, phono3py 4.13 and FourPhonon 1.3, with our own scripts for the force constants", "known_error": "In our test of r²SCAN near 300 K on 44 crystals that are bonded in three dimensions, it lay typically 13% above single crystals' measured values and 50% above polycrystals', and one in ten was off by a factor of 2."}, "notes": ["The conductivity is a mean over directions, for the perfect lattice as it is at 0 K, whether or not that survives to this temperature.", "The force constants were fitted to the forces in 70 randomly displaced supercells, with Born charges found by perturbation theory with r²SCAN.", "The strongest bonds set the cubic forces' share, which says little of a loosely held atom.", "The carriers' medians are weighted by the heat that each mode carries, and that of the free path needn't be the product of the other two. These medians follow whichever modes still carry the heat, so more scattering can raise them.", "Branches are counted from the lowest at each wavevector.", "The phonons' mesh has 195 wavevectors, and a listed mode's share of the heat is that of all its equivalent wavevectors together. The modes nearest Γ also stand for the longer waves that the mesh misses, so their shares, and those of the lowest frequencies, depend on the mesh.", "Tunnelling between branches is in the conductivity, and is left out of the shares of the heat and of the medians.", "An element's sites are numbered in the order in which the structure lists them.", "Wavevectors q are in the reciprocal axes of the conventional cell.", "The remaining notes are on the crystal's structure and ground state.", "A real form can lie above another if it is made at high pressure or temperature. DFT can also misrank two forms, as r²SCAN puts rutile above anatase, and hcp Co above bcc.", "The gap in r²SCAN is typically 20 to 30% too narrow, by our tests."], "caution": "The crystal's structure or ground state is in some doubt; see the notes after the results.", "structure": {"cell": {"a": 10.201, "b": 4.033, "c": 17.646, "beta": 98.63}, "sites": [["Y", "2e", 0.013, 0.25, 0.101], ["Y", "2e", 0.3112, 0.25, 0.4798], ["Y", "2e", 0.3126, 0.25, 0.7796], ["Y", "2e", 0.3757, 0.25, 0.0699], ["Y", "2e", 0.6702, 0.25, 0.7185], ["Y", "2e", 0.9513, 0.25, 0.3852], ["S", "2e", 0.1323, 0.25, 0.9687], ["S", "2e", 0.1816, 0.25, 0.3184], ["S", "2e", 0.2306, 0.25, 0.6273], ["S", "2e", 0.4484, 0.25, 0.9248], ["S", "2e", 0.4928, 0.25, 0.2319], ["S", "2e", 0.5491, 0.25, 0.5757], ["S", "2e", 0.7897, 0.25, 0.8687], ["S", "2e", 0.8619, 0.25, 0.2177], ["S", "2e", 0.8844, 0.25, 0.5327]], "relaxed_in": "r²SCAN", "starting_structure": "a measured one from the Crystallography Open Database"}, "values": {"conductivity_W_per_m_K": 3.0, "conductivity_by_axis_W_per_m_K": {"a": 2.7, "b": 4.2, "c": 2.2}, "isotopically_pure_conductivity_W_per_m_K": 3.0, "conductivity_in_100_nm_grains_W_per_m_K": 2.0, "conductivity_by_axis_within_one_100_nm_grain_W_per_m_K": {"a": 1.7, "b": 3.0, "c": 1.4}, "frequency_below_which_heat_is_carried_in_100_nm_grains_cm-1": {"50%": 61, "90%": 140}, "percent_of_heat_by_the_lowest_three_branches_in_100_nm_grains": 37, "lattice_thermal_diffusivity_mm2_per_s": 1.9, "isochoric_heat_capacity_MJ_per_m3_K": 1.59, "heat_carriers": {"median_free_path_nm": 43, "median_speed_km_per_s": 2.7, "median_lifetime_ps": 14, "percent_of_heat_capacity_that_carries_half_the_heat": 0.52}, "frequency_below_which_heat_is_carried_cm-1": {"50%": 46, "90%": 120}, "percent_of_heat_by_frequency_cm-1": {"0 to 40": 43, "40 to 60": 22, "60 to 80": 11, "80 to 100": 8, "100 to 120": 5, "120 to 140": 4, "140 to 160": 2, "over 160": 4}, "percent_of_heat_by_branch": {"1": 15, "2": 24, "3": 15, "4": 6, "5": 10, "6": 2, "7 to 90": 29}, "modes_that_carry_the_most_heat": [{"branch": 3, "at": "q = (1/5, 0, 0)", "equivalent_wavevectors": 2, "frequency_cm-1": 39, "speed_km_per_s": 5.7, "lifetime_ps": 41, "percent_of_heat": 5.5}, {"branch": 2, "at": "q = (0, 0, 1/3)", "equivalent_wavevectors": 2, "frequency_cm-1": 20, "speed_km_per_s": 3.0, "lifetime_ps": 120, "percent_of_heat": 4.5}, {"branch": 2, "at": "q = (0, 1/13, 0)", "equivalent_wavevectors": 2, "frequency_cm-1": 21, "speed_km_per_s": 3.2, "lifetime_ps": 100, "percent_of_heat": 4.3}, {"branch": 3, "at": "q = (0, 1/13, 0)", "equivalent_wavevectors": 2, "frequency_cm-1": 36, "speed_km_per_s": 5.5, "lifetime_ps": 34, "percent_of_heat": 4.0}, {"branch": 2, "at": "q = (1/5, 1/13, 0)", "equivalent_wavevectors": 4, "frequency_cm-1": 31, "speed_km_per_s": 3.2, "lifetime_ps": 42, "percent_of_heat": 2.9}, {"branch": 5, "at": "q = (0, 1/13, 1/3)", "equivalent_wavevectors": 4, "frequency_cm-1": 49, "speed_km_per_s": 5.0, "lifetime_ps": 15, "percent_of_heat": 2.6}, {"branch": 1, "at": "q = (1/5, 1/13, 0)", "equivalent_wavevectors": 4, "frequency_cm-1": 28, "speed_km_per_s": 3.0, "lifetime_ps": 38, "percent_of_heat": 2.3}, {"branch": 5, "at": "q = (1/5, 0, −1/3)", "equivalent_wavevectors": 2, "frequency_cm-1": 48, "speed_km_per_s": 5.0, "lifetime_ps": 21, "percent_of_heat": 2.1}], "heat_capacity_weighted_anharmonic_linewidth_percent_of_frequency": 1.8, "cubic_forces_at_classical_thermal_displacements_percent_of_harmonic": 17, "four_phonon_percent_of_heat_carrying_phonons_scattering": 4, "tunnelling_percent_of_conductivity": 10}, "ground_state": {"method": "r²SCAN", "program": "dft", "energy_above_hull_meV_per_atom": 9, "magnetic_order": "none"}, "notes_on_the_results": {"notes": ["The conductivity would be 4% higher without four-phonon scattering, and 1% lower in the relaxation-time approximation.", "Our own correction for the longest sound waves, which phono3py's mesh samples poorly, gives 16% of the conductivity.", "The grains' walls are taken to scatter every phonon. The conductivity in grains includes 0.32 W/(m K) of tunnelling, which was calculated again with the walls' scattering added to the modes' widths. The values by axis within one grain include tunnelling.", "Tunnelling isn't calculated again for the mean values without four-phonon scattering and with one isotope of each element, but is held at 0.31 W/(m K).", "By the fitted force constants, the lowest optical mode at Γ is 51 cm⁻¹, moving the atoms mostly along b, with 70% of its kinetic energy on Y (30% on Y1 and 15% on Y2) and 30% on S; and the lowest mode of the waves that double the cell, at q = (0, 0, 1/2), is 27 cm⁻¹, moving the atoms mostly along a, with 65% of its kinetic energy on Y (20% on Y2 and 18% on Y6) and 35% on S. Under 40 cm⁻¹ the fit can be off by tens of cm⁻¹, and can hide a weak instability. A mode can be low because its atoms are heavy, so these shares needn't show which atom is held most loosely.", "A separate calculation of its harmonic spectrum, by frozen waves, found no imaginary mode at its own wavevectors.", "The remaining notes are on the crystal's structure and ground state.", "The crystal lies 9 meV per atom above another structure of this formula, one built by analogy with a form of Tm₂S₃, in space group Ia-3."]}, "run_times": {"this_property": ["Drawing of randomly displaced supercells: 3 s on 4 vCPUs (AMD EPYC).", "r²SCAN single point, 74 runs: from 12 s (90 atoms, 4 k-points) to 2.2 min (150 atoms, 12 k-points) on 16 vCPUs, summing to 31 min.", "r²SCAN DFPT permittivity and Born charges with their ground state (30 atoms, 24 k-points, further k-points of its own for the field's response): 72 s on 16 vCPUs (AMD EPYC).", "phono3py and FourPhonon, phonon Boltzmann transport with three-phonon scattering and randomly sampled four-phonon processes, after a fit of force constants to given forces (30 atoms, 195 three-phonon q-points): 9.2 min on 16 vCPUs (Intel Xeon).", "Together these used 11 vCPU-hours."]}}